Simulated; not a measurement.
{"formula": "MgCl2·6H2O", "space_group": "C2/m", "property": "effective masses", "method": {"name": "r²SCAN+rVV10 without spin–orbit coupling or phonons, as the bare bands' conductivity masses, averaged over each edge's carriers at 300 K", "program": "The DFT code and BoltzTraP2 26.3.1"}, "notes": ["A carrier's mass is the harmonic mean over directions.", "The distance to the next band is the least at one k-point, among the states within 0.1 eV of the edge.", "Values are capped at 50 mₑ. A heavier mass is only rough, and the interpolation's noise can make it far too light.", "Coordinates of k are in the reciprocal axes of the conventional cell.", "The remaining notes are on the crystal's structure and ground state.", "In a crystal of molecules, the gap in r²SCAN+rVV10 was typically 35 to 45% narrower than by G₀W₀ in our tests."], "caution": "Some of these results are doubtful; see the notes after them.", "values": {"electron_mass_mₑ": 0.46, "electron_masses_by_direction_mₑ": {"along b": 0.47, "across that direction": 0.46}, "electron_density_of_states_mass_mₑ": 0.46, "effective_density_of_conduction_states_at_300_K_per_cm3": 7.8e+18, "conduction_bottom_at": "Γ", "distance_to_the_next_conduction_band_eV": 2.5, "hole_mass_mₑ": 4.5, "hole_masses_by_direction_mₑ": {"along b": 1.8, "along a": 8.7, "normal to the ab plane": "over 50"}, "hole_density_of_states_mass_mₑ": 6.9, "effective_density_of_valence_states_at_300_K_per_cm3": 4.5e+20, "valence_top_at": "zone-boundary point k = (0, 0, 0.5)", "distance_to_the_next_valence_band_eV": 0.18}, "structure": {"cell": {"a": 9.791, "b": 6.789, "c": 6.079, "beta": 93.02}, "sites": [["Mg", "2a", 0, 0, 0], ["O", "4i", 0.201, 0, 0.1098], ["O", "8j", 0.0455, 0.2178, 0.78], ["H", "4i", 0.2395, 0, 0.2609], ["H", "4i", 0.2761, 0, 0.0128], ["H", "8j", 0.0232, 0.307, 0.2862], ["H", "8j", 0.1192, 0.2053, 0.6804], ["Cl", "4i", 0.3121, 0, 0.6065]], "relaxed_in": "r²SCAN+rVV10", "starting_structure": "a measured one from the Crystallography Open Database"}, "ground_state": {"method": "r²SCAN+rVV10", "program": "dft", "energy_above_hull_meV_per_atom": 1, "magnetic_order": "none"}, "notes_on_the_results": {"notes": ["Holes, whose edge lies at the zone-boundary point k = (0, 0, 0.5): 1.84 mₑ along b, 8.65 along a and 130 normal to the ab plane, with a harmonic mean of 4.49. Their density-of-states mass, with all bands and valleys, is 6.89 mₑ. At the edge's own wavevector, the next band lies 0.29 eV lower. Among the states within 0.1 eV of the edge, that vertical distance falls to about 0.18 eV."], "on_the_method": {"known_error": "We have no test on crystals of molecules or on bands as narrow as its holes', whose masses depend strongly on the functional, and whose real carriers often hop as small polarons."}}, "run_times": {"this_property": ["r²SCAN+rVV10 single point with band energies, 6 runs (21 atoms, 48 k-points): from 6 s (bands at 18 k-points) to 11 s (bands at 320 k-points) on 16 vCPUs (AMD EPYC), summing to 51 s.", "BoltzTraP2, band interpolation and Boltzmann transport (21 atoms, 4 bands, 609 irreducible k-points): 32 s on 4 vCPUs (AMD EPYC).", "Together these used 16 vCPU-minutes."]}}